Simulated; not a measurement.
{"formula": "NbSe2", "space_group": "R3m", "property": "dilute substitutional solute", "of": {"solute": "Cu"}, "method": {"name": "r²SCAN+rVV10 supercell, relaxed in a fixed cell and corrected for its strain", "program": "dft", "known_error": "In pure non-magnetic metals, plain r²SCAN missed 22 measured heats of solution by 0.13 eV on average and up to 0.5, 32 changes of volume by 0.6 Å³ and up to 3.8, with transition metals' the worst, and 18 bindings with a vacancy by 0.07 eV and up to 0.2, and all three heats at saturation were 0.3 to 0.7 eV too high; no compound was checked; no magnet was checked in this functional."}, "notes": ["One atom of Cu took the place of one of Nb or Se in a ferromagnetic supercell of 48 atoms that repeats every 10.3 Å, and the atoms were relaxed in the fixed cell. Each of three unlike sites was calculated.", "An element's sites are numbered in the order in which the structure lists them.", "The remaining notes are on the crystal's structure and ground state.", "r²SCAN+rVV10 can give a metal moments that are too large, or that the real one lacks, and can choose the wrong order."], "caution": "The crystal's structure or ground state is in some doubt; see the notes after the results.", "structure": {"cell": {"a": 3.473, "c": 19.38}, "sites": [["Nb", "3a", 0, 0, 0], ["Se", "3a", 0, 0, 0.2474], ["Se", "3a", 0, 0, 0.4196]], "relaxed_in": "r²SCAN+rVV10", "starting_structure": "a measured one from the Crystallography Open Database"}, "values": {"replaces": "Nb", "heat_of_solution_from_its_element_eV": 1.31, "chemical_potential_of_the_replaced_atom_for_that_heat_from_its_element_eV": -2.66, "heat_of_solution_at_saturation_eV": 1.73, "change_of_volume_Å3_per_solute_atom": -2.6, "solute_moment_μB": -0.3}, "ground_state": {"method": "r²SCAN+rVV10", "program": "dft", "energy_above_hull_meV_per_atom": 0, "magnetic_order": "ferromagnetic", "kind_of_order_is_decided_in_this_method": false}, "notes_on_the_results": {"notes": ["Its heat of solution on Nb is 1.31 eV, counted from fcc Cu (space group Fm-3m). That is for the growth of the host that favours the solute most, with a chemical potential, counted from the element at 0 K, of −2.66 eV for Nb, in equilibrium with solid NbSe₃ from the Materials Project. The heat would be 2.30 eV on Se1 and 2.31 eV on Se2, in the growth that favours each. So those differences needn't be site preferences. The Cu prefers the site of Nb to that of Se1 by 1.52 eV where the host is grown poorest in Nb, and the site of Se1 to that of Nb by 0.07 eV where it is poorest in Se. At saturation the heat on Nb is 1.73 eV, with chemical potentials, counted from the elements at 0 K, of −0.41 eV for Cu and −2.66 eV for Nb, in equilibrium with solid NbSe₃ from the Materials Project and solid Cu₃NbSe₄ from the Materials Project. The higher the heat at saturation, the less dissolves.", "With the Cu on Nb, relaxing moves the nearest atoms: 6 Se by 0.02 Å inwards on average. The Cu ends 0.03 Å off the site, and as nearest neighbours has 6 Se at 2.59 Å. By the cell's stress and the host's bulk modulus, each atom of Cu would shrink the crystal by 2.6 Å³, or 12% of a mean atom's volume. The Cu has a moment of 0.30 μB, against the host's. It changes the crystal's net moment by −5.87 μB.", "On Se1 the Cu would change the volume by −7.2 Å³, has next to no moment, and has 3 Nb at 2.74 Å. On Se2 it would change the volume by −7.0 Å³, has next to no moment, and has 3 Nb at 2.74 Å.", "No site between the atoms was calculated. Each cell was relaxed again after the Cu had been pushed 0.3 Å off its place, so that no symmetry could hold it. That gained no more than 0.02 eV. A lower form may still have been missed. Zero-point motion and the entropy of vibrations are left out.", "The remaining notes are on the crystal's structure and ground state.", "The magnetic order is undecided, since the lowest states are too close to rank with confidence.", "The gap depends on the order: in r²SCAN+rVV10 and on the same k-points, another state, with opposed spins and no net moment, has a gap of 0.26 eV."]}, "run_times": {"this_property": ["Choice of a supercell: 4 s on 16 vCPUs (AMD EPYC).", "r²SCAN+rVV10 single point (3 atoms, 2,800 k-points, spin-polarised): 36 s on 16 vCPUs (AMD EPYC).", "r²SCAN+rVV10 single point, 11 runs (spin-polarised): from 47 s (3 atoms, 2,800 k-points) to 3.3 min (48 atoms, 175 k-points) on 16 vCPUs (AMD EPYC), summing to 16 min.", "r²SCAN+rVV10 relaxation in a fixed cell, 9 runs (48 atoms, 3×3×3 k-mesh, spin-polarised): from 81 s (5 steps) to 6.4 min (9 steps) on 16 vCPUs (AMD EPYC), summing to 25 min.", "Together these used 11 vCPU-hours.", "Its runs, timed or not, include those on the perfect crystal, but not any shared ones behind its elements' energies and its competing phases."]}}